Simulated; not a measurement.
{"compound": "Zr(C11H19O2)4", "formula": "C44H76O8Zr", "g_per_mol": 824.3, "ligands_with_charges_guessed_from_their_bond_lengths": {"C11H19O2": "CC(C)C(=O)C=C([O-])CC(C)(C)C, bound by 2 O in the start"}, "crystal": "This packing is hypothetical. The start is the measured structure of Hf(C11H19O2)4 (at 110 K, Pasko et al., 2004, doi:10.1039/b401052c; COD 7204843), with its Hf replaced by Zr. A real crystal of the compound, if there is one, may pack or join in another way, which would probably make it less volatile. As it's used here, it's in C2/c and is made of molecules, with 2 C44H76O8Zr in a primitive cell.", "method": "Plane-wave PAW DFT in VASP 6.6.1, at 520 eV, without spin–orbit coupling. rev-vdW-DF2 relaxed the crystal, with its cell and in its starting symmetry unless a mode at Γ proved clearly unstable, and the free molecule. r²SCAN-D4, r²SCAN+rVV10 and, in all but the dearest crystals, PBE0-D4 are single points on those structures. The compound is taken to stay this crystal and to evaporate whole: melting, other crystal forms, the loss of a ligand and decomposition weren't calculated, so a value doesn't show that it can be sublimed. Each molecule is in a cube that keeps it over 9 Å from its images, with a dipole correction. The crystal's k-mesh is 2×2×1 for its energies, in a primitive cell of 11.1×11.1×19.3 Å, and repeats over at least 10.5 Å for its relaxation. PBE0's exact exchange is cut off at 7 Å in both phases. No larger or smaller molecule was tried in the vapour. Every method shares rev-vdW-DF2's harmonic vibrations. The crystal has no thermal expansion or disorder, which overstates the entropy of sublimation and the pressure. The gas is ideal, with one conformer and any mirror image. Above its melting point the real pressure is the liquid's, which is lower. The vibrations come from finite differences, of 0.007 Å in the gas and 0.015 Å in the crystal, in a cell of 258 atoms at one k-point, with Phonopy and no dipole–dipole correction. Imaginary modes count as real, and none as under 8 cm⁻¹. By our own approximation, each group that can turn has a weak further spring, so that its entropy tends to a free rotor's and doesn't grow without limit.", "known_errors": ["In a check against measurements, rev-vdW-DF2 met our marks for enthalpies and temperatures, but missed our mark for changes between like compounds. They're mostly halides, carbonyls, cyclopentadienyls and β-diketonates, with no amide or alkoxide. Some vibrations, single points and gases' shapes were redone after its first scores.", "On 69 measured crystals the enthalpy's mean error was 13% in rev-vdW-DF2, 13% in r²SCAN-D4, 19% in r²SCAN+rVV10 and 11% in PBE0-D4, with biases of +8%, +3%, +17% and +3%. Part of that is the measurements', as two of one compound differ by 13% on average, in the 39 that have several. In rev-vdW-DF2 the change between 92 like pairs was off by 14 kJ/mol (81% of its mean size), with the right sign in 40 of the 53 changes of 10 kJ/mol or more.", "On 29, the kelvins at which a measured pressure is reached were off by 8%, 12%, 8% and 12%, in that order of methods, and the pressures by a mean 1.0, 1.6, 1.0 and 1.7 powers of ten. For the 16 metal-organics, hypothetical packings included, log10 of the calculated pressure over the measured one averaged +1.2, +1.9, +0.1 and +2.4, and 9 M(acac)3's entropies of sublimation were 12 to 20% too high, which r²SCAN+rVV10's high enthalpies offset.", "Hypothetical packings were off by 24% in 25 enthalpies and 15% in 6 temperatures, in rev-vdW-DF2. The worst temperature, ZrBr4's, was off by -44%.", "A second DFT program, our DFT code, repeated 44 early crystals' static energies on the same structures. It differed by a mean 1.5% in r²SCAN+rVV10, but was always lower in rev-vdW-DF2: by 4 to 7% for compounds with carbon, and by up to 18% for halides.", "In small crystals, 680 eV (six tested) or finer grids (five) moved the static energies by 0.6% at most. Another 3 Å on the least vacuum and the mesh's least repeat (eleven) moved them by up to 0.3%, or 2% in SbI3. A larger cell for the vibrations moved six crystals' entropies by up to 1.6%, and their lowest optical modes by up to 7%, but in 39 whose first cell had forces of over 0.04 eV/Å it moved the entropy by up to 6%, and in 17 of those a low mode by 10 to 58%. ", "For a random 30 early molecules of over 35 atoms, a longer search of the gas's shapes, from another seed, gained at most 0.6 kJ/mol (0.3% of the static energy). "], "spin": {"net_unpaired_electrons": "0", "about": "No other spin of the crystal's own molecule was calculated."}, "sublimation": [{"change": "Zr(C11H19O2)4, crystal → Zr(C11H19O2)4, gas", "static_energy_kJ_per_mol": {"rev-vdW-DF2": 203.3, "r²SCAN-D4": 170.0, "r²SCAN+rVV10": 206.4, "PBE0-D4": 161.2, "range": "45.2 kJ/mol, 24% of their mean size"}, "enthalpy_at_298_K_kJ_per_mol": {"rev-vdW-DF2": 201.3, "r²SCAN-D4": 168.0, "r²SCAN+rVV10": 204.4, "PBE0-D4": 159.1, "range": "45.3 kJ/mol, 25% of their mean size"}, "entropy_at_298_K_and_1_bar_J_per_mol_K": 329, "zero_point_change_kJ_per_mol": -2.9}], "vapour_pressure_over_the_crystal": {"°C": [25, 200, 250, 300], "log10_Pa": {"r²SCAN-D4": [-7.3, 3.5, 5.3, 6.7], "r²SCAN+rVV10": [-13.6, -0.5, 1.6, 3.4], "PBE0-D4": [-5.7, 4.5, 6.2, 7.5]}, "K_at_which_it_is_133_Pa_(1_Torr)": {"rev-vdW-DF2": 528, "r²SCAN-D4": 439, "r²SCAN+rVV10": 536, "PBE0-D4": 416, "range": "120 K, 25% of their mean size"}}, "parts_of_the_first_static_energy_kJ_per_mol": {"parting_the_rigid_molecules_in_rev-vdW-DF2": 214.2, "their_relaxing_in_the_gas_in_rev-vdW-DF2": -10.9, "the_D4_term_of_r²SCAN-D4": 131.8, "the_D4_term_of_PBE0-D4": 201.3}, "in_rev-vdW-DF2": {"mean_bonds_Å": {"relaxed_crystal": {"Zr–O": 2.199}, "gas": {"Zr–O": 2.197}}, "crystal": {"density_g_per_cm3": 1.206, "short_contacts_between_molecules_Å": {"H···H": 2.25, "C···H": 2.9, "C···C": 3.59}, "lowest_optical_modes_at_Γ_cm-1": "24 27 29 31 32 33 35 35 37 41 44 44", "space_group": "C2/c", "hall_symbol": "-C 2yc", "cell_Å_and_degrees": [14.037, 17.296, 19.336, 90.0, 104.698, 90.0], "fractional_sites": "Zr 0.5000 0.7368 0.2500; O 0.5630 0.6997 0.1642; O 0.3475 0.7736 0.2083; O 0.4103 0.6349 0.2012; O 0.5096 0.8380 0.1818; C 0.5035 0.5737 0.1303; C 0.3472 0.8864 0.1387; C 0.5682 0.6357 0.1315; C 0.3011 0.8295 0.1705; C 0.4225 0.5792 0.1606; C 0.4490 0.8866 0.1447; C 0.8258 0.9779 0.0734; C 0.8588 0.9593 0.2068; C 0.5539 0.0047 0.1608; C 0.5576 0.9099 0.0621; C 0.2812 0.1132 0.2013; C 0.2607 0.2428 0.1398; C 0.3195 0.1294 0.0825; C 0.5251 0.2788 0.0987; C 0.6731 0.1971 0.1005; C 0.6391 0.3160 0.0237; C 0.1446 0.1312 0.0888; C 0.1907 0.8299 0.1591; C 0.8411 0.0185 0.1455; C 0.4935 0.9477 0.1060; C 0.2511 0.1548 0.1288; C 0.6330 0.2800 0.0949; H 0.5101 0.5234 0.0979; H 0.3017 0.9309 0.1063; H 0.8120 0.0195 0.0288; H 0.7623 0.9386 0.0652; H 0.8901 0.9424 0.0708; H 0.8718 0.9882 0.2591; H 0.4232 0.4227 0.2067; H 0.7941 0.9211 0.1999; H 0.5876 0.0490 0.1336; H 0.6129 0.9738 0.1994; H 0.5074 0.0342 0.1908; H 0.5145 0.8704 0.0212; H 0.6169 0.8760 0.0974; H 0.5906 0.9545 0.0348; H 0.2765 0.0498 0.1943; H 0.2340 0.1305 0.2363; H 0.3582 0.1274 0.2287; H 0.3379 0.2579 0.1660; H 0.7404 0.7730 0.0878; H 0.7130 0.7640 0.1729; H 0.3006 0.1588 0.0302; H 0.3144 0.0665 0.0727; H 0.3967 0.1431 0.1092; H 0.5179 0.2514 0.1487; H 0.4790 0.2460 0.0535; H 0.4948 0.3379 0.0968; H 0.6697 0.1704 0.1515; H 0.7506 0.1955 0.0980; H 0.6294 0.1617 0.0562; H 0.6077 0.3748 0.0175; H 0.5973 0.2810 0.9782; H 0.2159 0.8196 0.0196; H 0.1455 0.0715 0.0687; H 0.6197 0.6689 0.0414; H 0.1628 0.8898 0.1510; H 0.6747 0.3073 0.2083; H 0.7736 0.0512 0.1463; H 0.4325 0.9794 0.0698"}, "gas": {"Zr(C11H19O2)4": {"search": "The learned potential OrbMol-v2 relaxed 40 shaken starts, with any groups turned, and no other isomer tried. DFT relaxed the shape that it has in the crystal's start, and the potential's lowest. They ended within 0.3 kJ/mol.", "ligand_atoms_at_bonding_distance": "Zr has 8 O", "dipole_D": 0.33, "symmetry_within_0.3_Å": {"symmetry_number": 2, "is_chiral": true}, "lowest_modes_cm-1": "8 10 18 22 25 27 29 29 32 34 41 41", "structure_Å": "Zr 0.188 0.142 0.056; O 0.719 -0.944 -1.726; O -1.339 0.474 1.540; O -0.280 2.145 -0.611; O 1.677 -1.086 1.031; O -1.709 0.076 -1.147; O -0.688 -1.894 0.427; O 2.127 0.914 -0.715; O 1.001 1.459 1.656; C -1.266 -1.439 -2.917; C -2.618 -1.507 1.749; C 1.754 3.202 -1.213; C 2.830 0.276 2.591; C 0.104 -1.574 -2.664; C -2.375 -0.148 1.982; C 0.376 3.194 -0.969; C 2.635 -0.910 1.874; C -2.091 -0.557 -2.191; C -1.718 -2.332 1.045; C 2.555 2.049 -1.113; C 1.976 1.388 2.475; C -3.743 -0.271 -4.133; C -4.457 -1.331 -1.944; C -2.490 -4.457 2.259; C -2.808 -4.180 -0.241; C 4.917 1.590 -0.403; C 4.182 1.221 -2.797; C 2.289 3.876 2.570; C 0.941 2.665 4.337; C 0.711 -4.386 -1.946; C 2.854 -3.076 -1.956; C 2.277 -4.534 -3.904; C -4.554 1.471 0.790; C -2.935 3.015 1.931; C -5.082 2.406 3.061; C -1.910 5.830 -2.640; C -2.623 3.502 -2.064; C -0.701 3.870 -3.633; C 3.973 -4.265 3.261; C 1.918 -4.037 1.852; C 2.072 -2.830 4.046; C 0.958 -2.450 -3.551; C -3.321 0.658 2.840; C -0.432 4.452 -1.176; C 3.543 -2.092 2.111; C -3.532 -0.304 -2.618; C -1.930 -3.840 0.975; C 4.014 2.089 -1.538; C 2.152 2.589 3.392; C 1.702 -3.607 -2.823; C -3.963 1.892 2.143; C -1.419 4.398 -2.383; C 2.861 -3.304 2.816; H -1.684 -1.963 -3.776; H -3.489 -1.961 2.220; H 2.219 4.129 -1.550; H 3.646 0.320 3.313; H -3.048 0.429 -4.623; H -4.771 0.053 -4.359; H -3.605 -1.264 -4.588; H -4.305 -1.343 -0.854; H -4.265 -2.344 -2.332; H -5.511 -1.082 -2.146; H -1.890 -4.175 3.138; H -2.483 -5.556 2.178; H -3.531 -4.149 2.442; H -2.395 -3.740 -1.161; H -3.832 -3.798 -0.102; H -2.865 -5.272 -0.372; H 5.973 1.613 -0.716; H 4.651 0.556 -0.136; H 4.811 2.210 0.501; H 3.556 1.589 -3.624; H 3.884 0.185 -2.575; H 5.232 1.225 -3.129; H 2.408 4.745 3.237; H 1.390 4.026 1.953; H 3.158 3.835 1.895; H 0.852 1.754 4.950; H 0.018 2.775 3.748; H 1.035 3.529 5.014; H -0.137 -4.764 -2.543; H 0.313 -3.747 -1.142; H 1.209 -5.252 -1.480; H 3.400 -3.922 -1.504; H 3.571 -2.501 -2.568; H 2.490 -2.421 -1.153; H 2.969 -3.989 -4.568; H 1.477 -4.967 -4.527; H 2.836 -5.364 -3.442; H -5.284 0.652 0.913; H -3.762 1.131 0.105; H -5.075 2.320 0.317; H -3.433 3.897 1.493; H -2.489 3.322 2.893; H -2.122 2.700 1.263; H -4.687 2.686 4.051; H -5.862 1.641 3.208; H -5.559 3.298 2.623; H -2.393 6.249 -1.742; H -2.648 5.844 -3.459; H -1.077 6.495 -2.921; H -3.189 3.897 -1.205; H -2.306 2.480 -1.813; H -3.305 3.464 -2.932; H 0.195 4.469 -3.866; H -1.374 3.913 -4.505; H -0.383 2.823 -3.501; H 4.582 -4.588 2.400; H 3.543 -5.165 3.728; H 4.645 -3.788 3.994; H 2.475 -4.439 0.990; H 1.142 -3.363 1.463; H 1.433 -4.883 2.369; H 2.714 -2.262 4.741; H 1.662 -3.694 4.592; H 1.230 -2.181 3.756; H 0.326 -2.878 -4.345; H 1.711 -1.802 -4.038; H -4.125 -0.004 3.203; H -2.756 1.010 3.724; H 0.258 5.299 -1.320; H -1.016 4.642 -0.257; H 4.401 -1.765 2.721; H 3.931 -2.430 1.133; H -3.776 0.690 -2.206; H -0.925 -4.257 0.792; H 4.274 3.134 -1.782; H 3.068 2.435 3.989"}}}, "doubts": ["Some of these results are doubtful; see the notes after them."], "notes_on_the_results": {"doubts": ["Free Zr(C11H19O2)4 has 2 modes under 15 cm⁻¹ in size. Unless it's only a group's turning, such a mode swings too far in the harmonic model, and each may overstate the pressure two to four times."]}, "run_times": ["r²SCAN single point on a molecule, to choose its spin, in VASP (129 atoms): 336 s on 32 vCPUs (AMD EPYC).", "rev-vdW-DF2 relaxation of a crystal and its cell in VASP (258 atoms): 1,914 s on 32 vCPUs (AMD EPYC).", "rev-vdW-DF2 force constants of a crystal by finite differences in VASP, 13 runs (258 atoms): 2,036 to 3,350 s each on 32 vCPUs (AMD EPYC, Intel Xeon).", "phonons and free energies from the force constants, in Phonopy (258 atoms): 9 s on 4 vCPUs (AMD EPYC).", "single points on a crystal, up to r²SCAN+rVV10, in VASP (258 atoms): 1,343 s on 32 vCPUs (AMD EPYC).", "single points on a crystal, up to PBE0, in VASP (258 atoms): 15,084 s on 32 vCPUs (AMD EPYC).", "rev-vdW-DF2 single point on a molecule in its crystal's shape, in VASP (129 atoms): 395 s on 32 vCPUs (AMD EPYC).", "a search of a molecule's shapes, with the learned potential OrbMol-v2 (129 atoms): 1,224 s on 8 vCPUs (AMD EPYC).", "rev-vdW-DF2 relaxation of a molecule in VASP, 2 runs (129 atoms): 3,292 to 11,503 s each on 32 vCPUs (AMD EPYC, Intel Xeon).", "rev-vdW-DF2 force constants of a molecule by finite differences in VASP, 33 runs (129 atoms): 1,648 to 5,743 s each on 32 vCPUs (AMD EPYC, Intel Xeon).", "single points on a molecule, up to r²SCAN+rVV10, in VASP (129 atoms): 1,219 s on 32 vCPUs (AMD EPYC).", "single points on a molecule, up to PBE0, in VASP (129 atoms): 4,458 s on 32 vCPUs (AMD EPYC)."]}